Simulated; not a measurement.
{"formula": "Y2ScZn2", "space_group": "P4/mbm", "property": "altermagnetism and spin splitting", "method": {"name": "r²SCAN", "program": "dft", "known_error": "Its classing of a given order agreed with a second analysis for all 137 antiferromagnets in our tests, so it is as sure as the calculated order and structure."}, "caution": "The crystal's structure or ground state is in some doubt; see the notes after the results.", "values": {"is_altermagnet": false, "largest_spin_moment_within_a_sphere_μB": 0.26}, "structure": {"cell": {"a": 7.936, "c": 3.777}, "sites": [["Y", "4g", 0.1712, 0.6712, 0], ["Sc", "2b", 0, 0, 0.5], ["Zn", "4h", 0.3737, 0.8737, 0.5]], "relaxed_in": "r²SCAN", "starting_structure": "a calculated one from the Alexandria database"}, "ground_state": {"method": "r²SCAN", "program": "dft", "energy_above_hull_meV_per_atom": 60, "magnetic_order": "antiferromagnetic"}, "notes_on_the_results": {"notes": ["In the calculated order, spins are parallel out to 3.78 Å, and opposed in half of the Sc–Sc pairs at 5.61 Å and in half at 6.76 Å. The real crystal's pattern can be another.", "It isn't an altermagnet, since a translation takes one spin's atoms to the other's, which makes the two spins' bands the same at every k-point. None of the orders that were searched is one.", "The remaining notes are on the crystal's structure and ground state.", "Only some starts reach its moments, and DFT often gives such a metal moments that the real one lacks, so this one's may not be real."]}}